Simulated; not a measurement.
{"formula": "Fe0.75Sc0.25F3", "space_group": "R-3c", "property": "random alloy", "of": {"alloy": "Fe1-xScxF3", "x": 0.25}, "method": {"name": "r²SCAN+U (U = 2.5 eV on Fe) on a special quasirandom cell of 64 atoms, at 0 K and without the entropy of mixing; the gap is HSE06's without spin–orbit coupling, from that cell's highest filled level to its lowest empty one", "program": "The DFT code, and icet 4.0 for the arrangement", "known_error": "In our tests on 44 magnetic insulators of 3d metals, HSE06 missed the measured gap, mostly an edge of absorption, by 0.7 eV on average, and was usually too wide."}, "notes": ["The gap is that of one small arrangement, whose outermost levels may lie on a few atoms, so it can differ in a larger cell.", "r²SCAN+U can choose the wrong magnetic order for an end member, or give one to a crystal that really has none.", "The cell holds only 4 Sc atoms, so it is a rough stand-in for a random alloy.", "The distances are means over each shared site's 6 nearest atoms.", "The formation energy is relative to Fe's fitted energy, hcp Sc (ferromagnetic in r²SCAN, unlike the real metal; the moments lower that metal by about 40 meV per Sc atom) and F₂'s fitted energy."], "values": {"band_gap_eV": 5.44, "mixing_energy_meV_per_atom": 5.4, "interaction_parameter_eV_per_shared_site": 0.115, "formation_energy_eV_per_atom": -3.041, "net_spin_moment_μB_per_atom": 0.0, "mean_sizes_of_spin_moments_in_atomic_spheres_μB": {"Fe": 4.09}, "density_g_per_cm3": 3.42, "volume_Å3_per_atom": 13.37, "volume_above_vegards_law_percent": -1.4, "mean_nearest_neighbour_distances_Å": {"Fe–F": 1.94, "Sc–F": 2.01}}, "structure": {"cell": {"a": 5.224, "c": 13.576}, "sites": [[{"Fe": 0.75, "Sc": 0.25}, "6b", 0, 0, 0], ["F", "18e", 0.402, 0, 0.25]], "relaxed_in": "r²SCAN+U", "starting_structure": "one between the relaxed FeF3 and ScF3, both begun in the structure of FeF3, which is a measured one from the Crystallography Open Database"}, "ground_state": {"method": "r²SCAN+U", "program": "dft", "energy_above_hull_meV_per_atom": 5}, "notes_on_the_results": {"notes": ["The cell's spins were started in the antiferromagnetic order that was found for FeF3. No other start was tried, so a lower state may exist, and a real alloy's spins may be disordered. The mixing energy is taken from each end member's own lowest state, which for ScF3 has no moments.", "The structure is the supercell's average, in FeF3's symmetry, and the atoms lie up to 0.11 Å from its sites. A learned potential took the relaxation's first steps, and DFT finished it."]}, "run_times": {"this_property": ["r²SCAN+U single point, 13 runs: from 4 s (8 atoms, 108 k-points, light settings) to 14 s (8 atoms, 432 k-points, spin-polarised) on 4 vCPUs (AMD EPYC), summing to 93 s.", "r²SCAN+U relaxation, 2 runs (8 atoms, 108 k-points, spin-polarised): 13 s (8 steps) and 15 s (7 steps) on 4 vCPUs (AMD EPYC).", "r²SCAN+U single point with band energies (8 atoms, 432 k-points, bands at 92 k-points, spin-polarised): 8 s on 16 vCPUs (AMD EPYC).", "r²SCAN+U single point with band energies (8 atoms, 432 k-points, bands at 7 k-points, spin-polarised): 13 s on 4 vCPUs (AMD EPYC).", "The learned potential PET-MAD, first guess at the structure, which DFT may not use (8 atoms): 12 s on 4 vCPUs (AMD EPYC).", "r²SCAN single point, 3 runs (8 atoms): from 5 s (4×4×4 k-mesh, spin-polarised) to 6 s (7×7×7 k-mesh) on 4 vCPUs (AMD EPYC), summing to 16 s.", "r²SCAN relaxation, 3 runs (8 atoms): from 6 s (4×4×4 k-mesh, 2 steps) to 7 s (50 k-points, 5 steps) on 4 vCPUs (AMD EPYC), summing to 20 s.", "r²SCAN single point with band energies, 2 runs (8 atoms, 7×7×7 k-mesh): 6 s (bands at 3 k-points) and 8 s (bands at 60 k-points) on 4 vCPUs (AMD EPYC).", "The learned potential PET-OMat, relaxations of the shaken end members, with the choice of their supercell (64 atoms): 40 s on 4 vCPUs (AMD EPYC).", "icet and the learned potential PET-OMat, search for a special quasirandom structure, and its relaxation to start DFT from (64 atoms): 39 s on 4 vCPUs (AMD EPYC).", "r²SCAN+U relaxation (64 atoms, 3×3×3 k-mesh, spin-polarised, 6 steps): 2.8 min on 16 vCPUs (AMD EPYC).", "r²SCAN+U single point (64 atoms, 48 k-points, spin-polarised): 2.9 min on 16 vCPUs (AMD EPYC).", "r²SCAN+U single point with band energies, 2 runs (64 atoms, 48 k-points, spin-polarised): 3.2 min (bands at 22 k-points) and 3.5 min (bands at 36 k-points) on 16 vCPUs (AMD EPYC).", "HSE06 single point (64 atoms, 8 k-points, spin-polarised): 95 s on 32 vCPUs (AMD EPYC).", "Together these used 4.5 vCPU-hours.", "Its runs, timed or not, include those on its pure end members."]}}